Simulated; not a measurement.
{"formula": "Zr3Ni6P5", "space_group": "Pmmn", "property": "Bader charges", "method": {"name": "r²SCAN, with Bader's analysis of the density", "program": "our DFT code", "known_error": "In our tests on over 100 crystals, our DFT code's and VASP's mean charges of an element differed by 0.01 e in the median, and by about 0.3 e at most, in perchlorates, where our DFT code's match a calculation with all the electrons."}, "notes": ["Sites are numbered by element in the order of the structure's list, and are given only where an element's atoms differ by 0.05 e or more.", "A Bader charge is not an oxidation state: in a salt it's usually smaller, and in an alloy it also counts how the atoms share the space.", "Our own script averages the atoms' charges, and gives any maximum of the density on a bond between two like atoms of a non-metal or metalloid to those atoms.", "Electrons between the atoms, as in an electride, count as an atom's unless the density has a maximum there."], "values": {"mean_charges_e": {"Zr": 1.73, "Ni": -0.11, "P": -0.91}, "charges_of_unlike_sites_e": {"Ni1": -0.23, "Ni2": -0.06, "Ni3": -0.05, "Ni4": -0.13, "P1": -1.08, "P2": -0.77, "P3": -0.97}, "mean_basin_volumes_Å3": {"Zr": 13.0, "Ni": 11.1, "P": 15.8}}, "structure": {"origin_choice": 2, "cell": {"a": 3.607, "b": 11.218, "c": 9.11}, "sites": [["Zr", "2a", 0.25, 0.25, 0.2399], ["Zr", "4e", 0.25, 0.5939, 0.255], ["Ni", "2b", 0.25, 0.75, 0.0222], ["Ni", "2b", 0.25, 0.75, 0.5178], ["Ni", "4e", 0.25, 0.0818, 0.4942], ["Ni", "4e", 0.25, 0.564, 0.8939], ["P", "2a", 0.25, 0.25, 0.6349], ["P", "4e", 0.25, 0.1265, 0.973], ["P", "4e", 0.25, 0.5803, 0.6516]], "relaxed_in": "r²SCAN", "starting_structure": "a calculated one from the Alexandria database"}, "ground_state": {"method": "r²SCAN", "program": "our DFT code", "energy_above_hull_meV_per_atom": 46, "magnetic_order": "none"}, "run_times": {"this_property": ["Our DFT code, r²SCAN single point with Bader charges (28 atoms, 240 k-points): 70 s on 16 vCPUs (Intel Xeon)."]}}